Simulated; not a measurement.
{"formula": "BaMnIrP2", "space_group": "I-4m2", "property": "relaxed structure and formation energy", "method": {"name": "r²SCAN", "program": "dft", "known_error": "On magnetic metals in our tests, it missed measured formation enthalpies by 0.08 eV per atom and volumes by 2% on average. Its competing phases and elements may have used one too. Put on one zero, their energies agreed within 0.13 meV per atom in nine of ten, but about one magnetic run in fifty ended in another state."}, "notes": ["A learned potential took the relaxation's first steps, and DFT finished it. No distortion of lower symmetry was looked for, except any that an order of spins or orbitals brings, so the crystal may be unstable against one.", "The values with spin–orbit coupling rest on a further run, with no atom moved and the spins started along c. All the others leave it out.", "The hull is built from a list of measured and predicted phases of these elements, in the same method. Most of those were relaxed by a learned potential and then loosely by DFT, which in a few left the potential's cell as it was.", "In our tests the cohesive energies of 22 transition metals missed by 0.4 eV per atom on average, and a compound carries its elements' errors in proportion.", "The states at the Fermi level are averaged over about 0.1 eV.", "Our list of phases has no other structure of this formula, so none was compared.", "r²SCAN can give a metal moments that are too large, or that the real one lacks, and can choose the wrong order."], "values": {"formation_energy_eV_per_atom": -0.96, "energy_above_hull_meV_per_atom": 70, "cohesive_energy_eV_per_atom": 4.79, "band_gap_eV": 0.0, "states_at_fermi_level_per_eV_per_atom": 0.29, "unenhanced_sommerfeld_coefficient_mJ_per_K2_per_mol_of_atoms": 0.68, "density_g_per_cm3": 7.43, "volume_Å3_per_atom": 19.97, "magnetic_order": "antiferromagnetic", "kind_of_order_is_decided_in_this_method": true, "net_moment_μB_per_formula_unit": 0.0, "formation_energy_with_spin_orbit_eV_per_atom": -0.954, "band_gap_with_spin_orbit_eV": 0.0, "states_at_fermi_level_with_spin_orbit_per_eV_per_atom": 0.29, "dimensions_of_bonding": 3, "is_polar": false, "nearest_neighbours_Å": {"Ir–P": 2.35, "Mn–P": 2.35, "Ba–P": 3.4}, "neighbours": {"Ba": "8 P at 3.40 Å [BaP₈ cube]", "Mn": "4 P at 2.35 Å and 4 Ir at 2.81 Å [MnP₄ tetrahedron, angles 107 to 115°]", "Ir": "4 P at 2.35 Å and 4 Mn at 2.81 Å [IrP₄ tetrahedron, angles 107 to 115°]", "P": "2 Mn at 2.35 Å, 2 Ir at 2.35 Å and 4 Ba at 3.40 Å"}, "shortest_distances_of_other_pairs_Å": {"Ba–Mn": 3.73, "Ba–Ir": 3.73, "Ba–Ba": 3.98, "Mn–Mn": 3.98, "Ir–Ir": 3.98}, "lowest_mixture_of_other_formulas": [{"formula": "BaIr2P2", "space_group": "C2/c", "share_of_atoms": 0.5, "formation_energy_eV_per_atom": -1.009, "structure_is_from": "Alexandria"}, {"formula": "BaMn2P2", "space_group": "I4/mmm", "share_of_atoms": 0.5, "formation_energy_eV_per_atom": -1.051, "structure_is_from": "the Materials Project"}], "energy_above_that_mixture_meV_per_atom": 70}, "structure": {"cell": {"a": 3.975, "c": 12.633}, "sites": [["Ba", "2a", 0, 0, 0], ["Mn", "2c", 0, 0.5, 0.25], ["Ir", "2d", 0, 0.5, 0.75], ["P", "4e", 0, 0, 0.3493]], "relaxed_in": "r²SCAN", "before_relaxation": {"source": "a calculated one from the Open Quantum Materials Database", "space_group": "I-4m2", "cell": {"a": 3.963, "c": 12.423}, "sites": [["Ba", "2a", 0, 0, 0], ["Mn", "2c", 0, 0.5, 0.25], ["Ir", "2d", 0, 0.5, 0.75], ["P", "4e", 0, 0, 0.3453]]}}, "notes_on_the_results": {"notes": ["Through its 8 P, Ba shares faces with 4 Ba, edges with 4 Ba, 4 Mn and 4 Ir, and corners with 8 Mn and 8 Ir. Through its 4 P, Mn shares edges with 4 Ba and 4 Ir, and corners with 8 Ba and 4 Mn (Mn–P–Mn 115°). Through its 4 P, Ir shares edges with 4 Ba and 4 Mn, and corners with 8 Ba and 4 Ir (Ir–P–Ir 115°).", "The formation energy is relative to bcc Ba, antiferromagnetic δ-Mn (lower in r²SCAN than its usual form), fcc Ir and black P (measured enthalpies usually start from red P or else from white P, which lies higher).", "The BaIr₂P₂ in the mixture lies 28 meV per atom below a measured form, which is in space group I4/mmm (COD 1531850).", "It has no gap, as the valence and conduction bands overlap, by at least 0.28 eV.", "With spin–orbit coupling it has no gap, as the valence and conduction bands overlap by at least 0.27 eV. Without it there is none, as they overlap by at least 0.28 eV. The two overlaps come from different k-points, so a change in them needn't all be the coupling's."]}, "run_times": {"relaxation_and_ground_state": ["The learned potential PET-OMat, first guess at the structure, which DFT may not use (5 atoms): 12 s on 4 vCPUs (AMD EPYC).", "r²SCAN single point, 7 runs: from 10 s (5 atoms, 100 k-points, spin-polarised) to 31 s (5 atoms, 972 k-points, spin-polarised) on 4 vCPUs (AMD EPYC), summing to 2.1 min.", "r²SCAN single point, 5 runs (spin-polarised): from 18 s (10 atoms, 288 k-points, light settings) to 81 s (20 atoms, 252 k-points) on 16 vCPUs (AMD EPYC), summing to 3.2 min.", "r²SCAN relaxation, 2 runs (5 atoms, 400 k-points): 17 s (6 steps) and 29 s (spin-polarised, 5 steps) on 4 vCPUs (AMD EPYC).", "r²SCAN relaxation, 4 runs (spin-polarised): from 23 s (10 atoms, 200 k-points, 5 steps) to 70 s (20 atoms, 120 k-points, 5 steps) on 16 vCPUs (AMD EPYC), summing to 2.4 min.", "r²SCAN single point with band energies, 4 runs (10 atoms, 504 k-points, spin-polarised): from 17 s (bands at 19 k-points) to 78 s (bands at 638 k-points) on 16 vCPUs (AMD EPYC), summing to 2.6 min.", "r²SCAN single point with density of states (10 atoms, 90 k-points, 720-point k-mesh for the density of states, spin-polarised): 27 s on 16 vCPUs (AMD EPYC).", "r²SCAN+SOC single point with density of states (10 atoms, 90 k-points, 720-point k-mesh for the density of states): 2.1 min on 16 vCPUs (AMD EPYC).", "r²SCAN+SOC single point with band energies (10 atoms, 90 k-points, bands at 13 k-points): 54 s on 16 vCPUs (AMD EPYC).", "Together these used 3.3 vCPU-hours."]}}